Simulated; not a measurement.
{"formula": "Pd8SbTe2", "space_group": "C2/m", "property": "plasma frequency and Fermi velocity", "method": {"name": "r²SCAN", "program": "The DFT code and BoltzTraP2 26.3.1", "known_error": "In our tests on 28 metals, its plasma frequencies missed the measured ones by 13% in the median and were mostly too high, most of all in the magnets Fe and FeSn, at 1.7 and 2.6 times the measured."}, "notes": ["BoltzTraP2 interpolated the bands from 2240 irreducible k-points. The sums over the Fermi surface are at 300 K, without spin–orbit coupling. The plasma frequency is Drude's, unscreened. All electrons are taken to have one mean free path λ, which isn't calculated. Correlations that make electrons heavier are left out."], "structure": {"cell": {"a": 14.294, "b": 4.368, "c": 6.878, "beta": 117.37}, "sites": [["Pd", "4i", 0.0809, 0, 0.4355], ["Pd", "4i", 0.1732, 0, 0.9261], ["Pd", "4i", 0.3116, 0, 0.7073], ["Pd", "4i", 0.4646, 0, 0.1742], ["Sb", "2a", 0, 0, 0], ["Te", "4i", 0.3257, 0, 0.3345]], "relaxed_in": "r²SCAN", "starting_structure": "a calculated one from the Alexandria database"}, "values": {"plasma_frequency_eV": 4.05, "rms_fermi_velocity_1e5_m_per_s": 4.96, "resistivity_times_mean_free_path_1e-16_ohm_m2": 16.1, "lowest_plasma_frequency_eV": 3.05, "highest_plasma_frequency_eV": 4.51, "resistivity_times_mean_free_path_along_best_axis_1e-16_ohm_m2": 13.7, "resistivity_times_mean_free_path_along_worst_axis_1e-16_ohm_m2": 24.6}, "ground_state": {"method": "r²SCAN", "program": "dft", "energy_above_hull_meV_per_atom": 29, "magnetic_order": "none"}, "notes_on_the_results": {"notes": ["The plasma frequency is 4.51 eV at 2° from c, 4.43 along b and 3.05 at 2° from the normal to the bc plane, with a root mean square of 4.05. On their own k-mesh, these sums have 0.44 states per eV and atom at the Fermi level.", "The resistivity times λ is 24.6 × 10⁻¹⁶ Ω m² at 5° from the normal to the bc plane and 13.7 across that direction, with a harmonic mean of 16.1."]}, "run_times": {"this_property": ["r²SCAN single point with band energies, 9 runs (11 atoms, 243 k-points): from 15 s (bands at 747 k-points) to 40 s (bands at 320 k-points) on 16 vCPUs, summing to 3.9 min.", "BoltzTraP2, band interpolation and Boltzmann transport, 4 runs (11 atoms, 6 bands): from 4 s (112 irreducible k-points) to 21 s (2,240 irreducible k-points) on 4 vCPUs (Intel Xeon), summing to 34 s.", "Together these used 64 vCPU-minutes."]}}